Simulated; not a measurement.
{"material": "amorphous Zr₀.₉Ti₀.₁O₁.₂₂N₀.₅₂ on GaN", "family": "amorphous insulators on GaN and silicon carbide", "design": {"channel": "GaN", "host": "Zr", "guest": "Ti", "share": 0.1, "nitrogen": 0.3}, "what": "one periodic stack of amorphous Zr₀.₉Ti₀.₁O₁.₂₂N₀.₅₂ and GaN(0001), with two interfaces", "formula": "Ga120Ti4Zr36H18N144O53", "method": "Quenched from the melt with the learned potential PET-MAD, and partly relaxed in r²SCAN with the channel's inner planes held. The barriers use this stack's line-up, HSE06 edges for the channel, and dielectric-dependent PBE0 edges for the vibrating glass. The channel is two mirrored halves, whose backs are capped with hydrogen and face each other across a gap.", "check_against_measurements": {"summary": "Barriers for holes were compared with 18 photoemission values from three groups, mostly of simple oxides on GaN. A change of insulator within one group's values was 0.63 eV off, against 1.03 eV for predicting no change, but among the metal oxides alone it was hardly better than predicting no change. Barriers for electrons failed the same check (1.6 eV off, no better than no change), and oxynitrides, the interface's own dipole and the other properties are unchecked.", "properties": {"barrier for holes": {"bar": "missed, with an error in a change of 0.63 eV, where 0.5 was allowed and predicting no change gives 1.03", "least_change_taken_as_resolved": "0.65 eV"}}, "failed": {"barrier for electrons": "an error in a change of 1.63 eV, against a bar of 0.50 and 1.60 for predicting no change"}}, "known_limit": "Against 12 measured cases on GaN and SiC, ten of this method's conduction edges were within about 0.8 eV, as often high as low. MgO's was about 3 eV too low, and that of an oxide of Al and Ti 1.5 eV too high. So a change in the barrier for electrons between insulators was no better than predicting none.", "caveats": ["By our own rule, a cell is partly crystallised if its cations' strongest Bragg peak is over half a perfect crystal's. Glassy ones have 0.15 to 0.4 of it, and some lie between.", "The hybrid's gaps of these glasses can miss those of real films by about 2 eV either way. Silica's is 9.9 eV against a measured 8.9 (Afanas'ev and Stesmans, 2000), and MgO's barriers on GaN are 2.3 eV for holes and 0.1 for electrons, against a measured 1.2 and 2.8 (Supardan and colleagues, 2019)."], "against_photoemission": "This very pair wasn't compared. In the check's ZrO₂ on GaN, the insulator's conduction edge over the channel's valence edge is 0.32 eV below one group's measured value, and the barrier for holes is 0.75 eV above one group's measured value. Nitrogen moves the valence edge, and this design may miss by another amount.", "quench_ps": 13.8, "partly_crystallised": false, "strongest_bragg_peak_of_the_cations": 0.312, "barriers_ev": {"electrons": 0.369, "holes": 0.31}, "r2scan_gap_at_one_k_point_ev": 2.125, "largest_force_left_ev_angstrom": 0.114, "structure_from_learned_potential": {"lattice_angstrom": [[9.567, 5.524, 0.0], [-9.567, 5.524, 0.0], [0.0, 0.0, 44.613]], "sites_fractional": [["Ga", 0.0002, 0.5007, 0.6306], ["Ga", 0.1701, 0.8296, 0.6287], ["Ga", 0.9992, 0.9976, 0.6285], ["Ga", 0.1661, 0.3331, 0.6288], ["Ga", 0.3303, 0.6627, 0.6316], ["Ga", 0.3315, 0.1629, 0.6281], ["Ga", 0.4971, 0.4972, 0.6286], ["Ga", 0.6642, 0.8323, 0.6285], ["Ga", 0.503, 0.0003, 0.6309], ["Ga", 0.6693, 0.3326, 0.6303], ["Ga", 0.8294, 0.6615, 0.6251], ["Ga", 0.8324, 0.1666, 0.6265], ["N", 0.1677, 0.6642, 0.6147], ["N", 0.336, 0.9983, 0.6151], ["N", 0.1655, 0.1642, 0.6144], ["N", 0.3324, 0.5001, 0.6146], ["N", 0.4969, 0.8311, 0.6157], ["N", 0.5004, 0.3308, 0.6151], ["N", 0.6621, 0.6655, 0.6139], ["N", 0.8322, 0.9973, 0.6143], ["N", 0.6646, 0.1654, 0.6145], ["N", 0.8327, 0.4966, 0.6137], ["N", 0.0015, 0.8309, 0.6148], ["N", 0.9996, 0.3349, 0.6144], ["Ga", 0.167, 0.6659, 0.5711], ["Ga", 0.3343, 0.9998, 0.571], ["Ga", 0.1668, 0.1668, 0.5706], ["Ga", 0.3332, 0.5006, 0.571], ["Ga", 0.4988, 0.8328, 0.5715], ["Ga", 0.5006, 0.3332, 0.5711], ["Ga", 0.6652, 0.6664, 0.5702], ["Ga", 0.8331, 0.9994, 0.5704], ["Ga", 0.6656, 0.1664, 0.5708], ["Ga", 0.8335, 0.4984, 0.5704], ["Ga", 0.0011, 0.8335, 0.5705], ["Ga", 0.0004, 0.3345, 0.5708], ["N", 0.0, 0.5, 0.5563], ["N", 0.1667, 0.8333, 0.5563], ["N", 0.0, 0.0, 0.5563], ["N", 0.1667, 0.3333, 0.5563], ["N", 0.3333, 0.6667, 0.5563], ["N", 0.3333, 0.1667, 0.5563], ["N", 0.5, 0.5, 0.5563], ["N", 0.6667, 0.8333, 0.5563], ["N", 0.5, 0.0, 0.5563], ["N", 0.6667, 0.3333, 0.5563], ["N", 0.8333, 0.6667, 0.5563], ["N", 0.8333, 0.1667, 0.5563], ["Ga", 0.0, 0.5, 0.5125], ["Ga", 0.1667, 0.8333, 0.5125], ["Ga", 0.0, 0.0, 0.5125], ["Ga", 0.1667, 0.3333, 0.5125], ["Ga", 0.3333, 0.6667, 0.5125], ["Ga", 0.3333, 0.1667, 0.5125], ["Ga", 0.5, 0.5, 0.5125], ["Ga", 0.6667, 0.8333, 0.5125], ["Ga", 0.5, 0.0, 0.5125], ["Ga", 0.6667, 0.3333, 0.5125], ["Ga", 0.8333, 0.6667, 0.5125], ["Ga", 0.8333, 0.1667, 0.5125], ["N", 0.1667, 0.6667, 0.4981], ["N", 0.3333, 1.0, 0.4981], ["N", 0.1667, 0.1667, 0.4981], ["N", 0.3333, 0.5, 0.4981], ["N", 0.5, 0.8333, 0.4981], ["N", 0.5, 0.3333, 0.4981], ["N", 0.6667, 0.6667, 0.4981], ["N", 0.8333, 1.0, 0.4981], ["N", 0.6667, 0.1667, 0.4981], ["N", 0.8333, 0.5, 0.4981], ["N", 0.0, 0.8333, 0.4981], ["N", 1.0, 0.3333, 0.4981], ["Ga", 0.1667, 0.6667, 0.4543], ["Ga", 0.3333, 1.0, 0.4543], ["Ga", 0.1667, 0.1667, 0.4543], ["Ga", 0.3333, 0.5, 0.4543], ["Ga", 0.5, 0.8333, 0.4543], ["Ga", 0.5, 0.3333, 0.4543], ["Ga", 0.6667, 0.6667, 0.4543], ["Ga", 0.8333, 1.0, 0.4543], ["Ga", 0.6667, 0.1667, 0.4543], ["Ga", 0.8333, 0.5, 0.4543], ["Ga", 0.0, 0.8333, 0.4543], ["Ga", 1.0, 0.3333, 0.4543], ["N", 0.0, 0.5, 0.4399], ["N", 0.1667, 0.8333, 0.4399], ["N", 0.0, 0.0, 0.4399], ["N", 0.1667, 0.3333, 0.4399], ["N", 0.3333, 0.6667, 0.4399], ["N", 0.3333, 0.1667, 0.4399], ["N", 0.5, 0.5, 0.4399], ["N", 0.6667, 0.8333, 0.4399], ["N", 0.5, 0.0, 0.4399], ["N", 0.6667, 0.3333, 0.4399], ["N", 0.8333, 0.6667, 0.4399], ["N", 0.8333, 0.1667, 0.4399], ["Ga", 0.0, 0.5, 0.396], ["Ga", 0.1667, 0.8333, 0.396], ["Ga", 0.0, 0.0, 0.396], ["Ga", 0.1667, 0.3333, 0.396], ["Ga", 0.3333, 0.6667, 0.396], ["Ga", 0.3333, 0.1667, 0.396], ["Ga", 0.5, 0.5, 0.396], ["Ga", 0.6667, 0.8333, 0.396], ["Ga", 0.5, 0.0, 0.396], ["Ga", 0.6667, 0.3333, 0.396], ["Ga", 0.8333, 0.6667, 0.396], ["Ga", 0.8333, 0.1667, 0.396], ["N", 0.1667, 0.6667, 0.3817], ["N", 0.3333, 1.0, 0.3817], ["N", 0.1667, 0.1667, 0.3817], ["N", 0.3333, 0.5, 0.3817], ["N", 0.5, 0.8333, 0.3817], ["N", 0.5, 0.3333, 0.3817], ["N", 0.6667, 0.6667, 0.3817], ["N", 0.8333, 1.0, 0.3817], ["N", 0.6667, 0.1667, 0.3817], ["N", 0.8333, 0.5, 0.3817], ["N", 0.0, 0.8333, 0.3817], ["N", 1.0, 0.3333, 0.3817], ["H", 0.3333, 1.0, 0.3588], ["H", 0.1667, 0.1667, 0.3588], ["H", 0.3333, 0.5, 0.3588], ["H", 0.5, 0.8333, 0.3588], ["H", 0.6667, 0.6667, 0.3588], ["H", 0.6667, 0.1667, 0.3588], ["H", 0.8333, 0.5, 0.3588], ["H", 0.0, 0.8333, 0.3588], ["H", 1.0, 0.3333, 0.3588], ["Ga", 0.9953, 0.5001, 0.0017], ["Ga", 0.166, 0.8342, 0.9997], ["Ga", 0.9967, 0.9989, 0.0025], ["Ga", 0.1636, 0.333, 0.0004], ["Ga", 0.3335, 0.6695, 0.0017], ["Ga", 0.33, 0.1662, 0.9992], ["Ga", 0.4977, 0.4994, 0.9969], ["Ga", 0.666, 0.8351, 0.001], ["Ga", 0.5011, 0.0057, 0.001], ["Ga", 0.6658, 0.3325, 0.9975], ["Ga", 0.831, 0.6684, 0.9987], ["Ga", 0.8334, 0.1698, 0.0029], ["N", 0.1656, 0.6681, 0.0146], ["N", 0.3317, 0.0014, 0.0139], ["N", 0.1654, 0.1668, 0.0146], ["N", 0.3326, 0.5003, 0.0132], ["N", 0.4998, 0.8373, 0.0147], ["N", 0.4978, 0.3334, 0.0124], ["N", 0.6628, 0.6653, 0.0136], ["N", 0.8308, 0.9993, 0.0157], ["N", 0.6653, 0.1691, 0.0154], ["N", 0.8286, 0.5012, 0.0144], ["N", 0.9989, 0.8324, 0.0144], ["N", 0.0024, 0.3381, 0.0157], ["Ga", 0.1664, 0.667, 0.0584], ["Ga", 0.333, 0.0003, 0.058], ["Ga", 0.1671, 0.1669, 0.0584], ["Ga", 0.334, 0.4998, 0.0577], ["Ga", 0.5004, 0.8343, 0.0585], ["Ga", 0.5004, 0.3337, 0.057], ["Ga", 0.6661, 0.6658, 0.0576], ["Ga", 0.8327, 0.9995, 0.059], ["Ga", 0.6663, 0.1676, 0.0586], ["Ga", 0.832, 0.4999, 0.0579], ["Ga", 0.9997, 0.8324, 0.0582], ["Ga", 0.001, 0.3344, 0.0589], ["N", 0.0, 0.5, 0.0726], ["N", 0.1667, 0.8333, 0.0726], ["N", 0.0, 0.0, 0.0726], ["N", 0.1667, 0.3333, 0.0726], ["N", 0.3333, 0.6667, 0.0726], ["N", 0.3333, 0.1667, 0.0726], ["N", 0.5, 0.5, 0.0726], ["N", 0.6667, 0.8333, 0.0726], ["N", 0.5, 0.0, 0.0726], ["N", 0.6667, 0.3333, 0.0726], ["N", 0.8333, 0.6667, 0.0726], ["N", 0.8333, 0.1667, 0.0726], ["Ga", 0.0, 0.5, 0.1164], ["Ga", 0.1667, 0.8333, 0.1164], ["Ga", 0.0, 0.0, 0.1164], ["Ga", 0.1667, 0.3333, 0.1164], ["Ga", 0.3333, 0.6667, 0.1164], ["Ga", 0.3333, 0.1667, 0.1164], ["Ga", 0.5, 0.5, 0.1164], ["Ga", 0.6667, 0.8333, 0.1164], ["Ga", 0.5, 0.0, 0.1164], ["Ga", 0.6667, 0.3333, 0.1164], ["Ga", 0.8333, 0.6667, 0.1164], ["Ga", 0.8333, 0.1667, 0.1164], ["N", 0.1667, 0.6667, 0.1308], ["N", 0.3333, 1.0, 0.1308], ["N", 0.1667, 0.1667, 0.1308], ["N", 0.3333, 0.5, 0.1308], ["N", 0.5, 0.8333, 0.1308], ["N", 0.5, 0.3333, 0.1308], ["N", 0.6667, 0.6667, 0.1308], ["N", 0.8333, 1.0, 0.1308], ["N", 0.6667, 0.1667, 0.1308], ["N", 0.8333, 0.5, 0.1308], ["N", 0.0, 0.8333, 0.1308], ["N", 1.0, 0.3333, 0.1308], ["Ga", 0.1667, 0.6667, 0.1746], ["Ga", 0.3333, 1.0, 0.1746], ["Ga", 0.1667, 0.1667, 0.1746], ["Ga", 0.3333, 0.5, 0.1746], ["Ga", 0.5, 0.8333, 0.1746], ["Ga", 0.5, 0.3333, 0.1746], ["Ga", 0.6667, 0.6667, 0.1746], ["Ga", 0.8333, 1.0, 0.1746], ["Ga", 0.6667, 0.1667, 0.1746], ["Ga", 0.8333, 0.5, 0.1746], ["Ga", 0.0, 0.8333, 0.1746], ["Ga", 1.0, 0.3333, 0.1746], ["N", 0.0, 0.5, 0.189], ["N", 0.1667, 0.8333, 0.189], ["N", 0.0, 0.0, 0.189], ["N", 0.1667, 0.3333, 0.189], ["N", 0.3333, 0.6667, 0.189], ["N", 0.3333, 0.1667, 0.189], ["N", 0.5, 0.5, 0.189], ["N", 0.6667, 0.8333, 0.189], ["N", 0.5, 0.0, 0.189], ["N", 0.6667, 0.3333, 0.189], ["N", 0.8333, 0.6667, 0.189], ["N", 0.8333, 0.1667, 0.189], ["Ga", 0.0, 0.5, 0.2329], ["Ga", 0.1667, 0.8333, 0.2329], ["Ga", 0.0, 0.0, 0.2329], ["Ga", 0.1667, 0.3333, 0.2329], ["Ga", 0.3333, 0.6667, 0.2329], ["Ga", 0.3333, 0.1667, 0.2329], ["Ga", 0.5, 0.5, 0.2329], ["Ga", 0.6667, 0.8333, 0.2329], ["Ga", 0.5, 0.0, 0.2329], ["Ga", 0.6667, 0.3333, 0.2329], ["Ga", 0.8333, 0.6667, 0.2329], ["Ga", 0.8333, 0.1667, 0.2329], ["N", 0.1667, 0.6667, 0.2472], ["N", 0.3333, 1.0, 0.2472], ["N", 0.1667, 0.1667, 0.2472], ["N", 0.3333, 0.5, 0.2472], ["N", 0.5, 0.8333, 0.2472], ["N", 0.5, 0.3333, 0.2472], ["N", 0.6667, 0.6667, 0.2472], ["N", 0.8333, 1.0, 0.2472], ["N", 0.6667, 0.1667, 0.2472], ["N", 0.8333, 0.5, 0.2472], ["N", 0.0, 0.8333, 0.2472], ["N", 1.0, 0.3333, 0.2472], ["H", 0.3333, 1.0, 0.2701], ["H", 0.1667, 0.1667, 0.2701], ["H", 0.3333, 0.5, 0.2701], ["H", 0.5, 0.8333, 0.2701], ["H", 0.6667, 0.6667, 0.2701], ["H", 0.6667, 0.1667, 0.2701], ["H", 0.8333, 0.5, 0.2701], ["H", 0.0, 0.8333, 0.2701], ["H", 1.0, 0.3333, 0.2701], ["O", 0.0615, 0.7744, 0.7945], ["Zr", 0.0004, 0.1734, 0.6911], ["Zr", 0.1252, 0.3338, 0.8176], ["Zr", 0.3531, 0.6081, 0.8759], ["Zr", 0.499, 0.824, 0.6971], ["O", 0.0103, 0.5957, 0.7387], ["O", 0.2585, 0.3249, 0.7887], ["O", 0.9955, 0.523, 0.9603], ["O", 0.2421, 0.0794, 0.7983], ["O", 0.6586, 0.5105, 0.7219], ["O", 0.4709, 0.4672, 0.67], ["Zr", 0.9483, 0.7629, 0.7563], ["O", 0.3369, 0.6945, 0.9599], ["N", 0.3062, 0.5224, 0.8303], ["Zr", 0.2393, 0.1901, 0.7542], ["Ti", 0.1896, 0.8295, 0.874], ["Zr", 0.9199, 0.034, 0.8772], ["N", 0.7201, 0.9966, 0.7922], ["O", 0.8313, 0.1614, 0.6683], ["Zr", 0.8182, 0.6914, 0.8668], ["O", 0.7315, 0.0132, 0.853], ["O", 0.1558, 0.3033, 0.9587], ["O", 0.9746, 0.2312, 0.7835], ["O", 0.1835, 0.9592, 0.9052], ["N", 0.3592, 0.9706, 0.8551], ["Zr", 0.8266, 0.8084, 0.6913], ["N", 0.0018, 0.5357, 0.6723], ["O", 0.4586, 0.3079, 0.8333], ["N", 0.6849, 0.3271, 0.9556], ["O", 0.3371, 0.8204, 0.7243], ["N", 0.8295, 0.6834, 0.9557], ["Zr", 0.9298, 0.5589, 0.8046], ["N", 0.8825, 0.1913, 0.7267], ["Zr", 0.4183, 0.1134, 0.8192], ["O", 0.8345, 0.3606, 0.9037], ["N", 0.3486, 0.3286, 0.7233], ["O", 0.7904, 0.6449, 0.6663], ["O", 0.5222, 0.4393, 0.7712], ["O", 0.6641, 0.8287, 0.6717], ["O", 0.0624, 0.096, 0.7293], ["Zr", 0.8199, 0.5065, 0.9334], ["O", 0.3754, 0.4368, 0.8907], ["Zr", 0.1577, 0.9703, 0.6952], ["Zr", 0.7889, 0.1859, 0.8147], ["Zr", 0.9797, 0.39, 0.7505], ["N", 0.8137, 0.3536, 0.7876], ["N", 0.0095, 0.6644, 0.9046], ["O", 0.1683, 0.8393, 0.9576], ["Zr", 0.2762, 0.6987, 0.8128], ["N", 0.8553, 0.1808, 0.9619], ["N", 0.8566, 0.8435, 0.9002], ["Zr", 0.3667, 0.0461, 0.9261], ["Zr", 0.6457, 0.667, 0.9307], ["O", 0.8638, 0.5424, 0.847], ["O", 0.0589, 0.133, 0.8376], ["Zr", 0.8488, 0.0323, 0.7571], ["N", 0.7953, 0.5905, 0.7759], ["N", 0.6783, 0.3344, 0.6733], ["O", 0.1066, 0.5253, 0.7921], ["O", 0.9592, 0.9428, 0.7784], ["Zr", 0.1591, 0.6485, 0.9339], ["Zr", 0.4334, 0.9962, 0.7502], ["Ti", 0.9818, 0.1462, 0.9406], ["Zr", 0.4847, 0.3116, 0.6933], ["N", 0.6061, 0.5968, 0.8461], ["N", 0.1015, 0.1613, 0.9064], ["O", 0.4913, 0.5018, 0.9546], ["O", 0.497, 0.6513, 0.7241], ["O", 0.7734, 0.8093, 0.7373], ["N", 0.1602, 0.3304, 0.671], ["O", 0.5064, 0.0194, 0.9581], ["Zr", 0.1564, 0.6619, 0.7017], ["O", 0.6071, 0.9925, 0.7304], ["N", 0.331, 0.662, 0.6753], ["N", 0.168, 0.6712, 0.85], ["N", 0.693, 0.54, 0.9011], ["O", 0.0476, 0.8437, 0.8542], ["O", 0.5644, 0.6824, 0.7876], ["Zr", 0.659, 0.8327, 0.8225], ["O", 0.1986, 0.8426, 0.6708], ["O", 0.4271, 0.2311, 0.9034], ["O", 0.7992, 0.3654, 0.7273], ["O", 0.8415, 0.1028, 0.9085], ["Zr", 0.4963, 0.8413, 0.9341], ["N", 0.5264, 0.7292, 0.9033], ["Zr", 0.7267, 0.1917, 0.932], ["O", 0.3169, 0.155, 0.9566], ["Zr", 0.3139, 0.4731, 0.6981], ["O", 0.8444, 0.8618, 0.8376], ["O", 0.3268, 0.1449, 0.6707], ["O", 0.3177, 0.8239, 0.9093], ["Zr", 0.5275, 0.408, 0.8749], ["O", 0.5374, 0.1957, 0.7242], ["Zr", 0.6657, 0.3717, 0.7605], ["Zr", 0.8375, 0.5208, 0.6948], ["O", 0.9873, 0.9961, 0.9602], ["N", 0.9878, 0.7825, 0.7102], ["O", 0.5588, 0.0389, 0.9038], ["Zr", 0.001, 0.8505, 0.9315], ["O", 0.6441, 0.8244, 0.9591], ["N", 0.169, 0.5208, 0.9005], ["O", 0.5364, 0.0021, 0.6729], ["O", 0.5249, 0.1757, 0.7804], ["Ti", 0.5383, 0.9893, 0.863], ["Zr", 0.0552, 0.9557, 0.8173], ["Zr", 0.4645, 0.4884, 0.8112], ["O", 0.1615, 0.4842, 0.7248], ["Ti", 0.6058, 0.6157, 0.749], ["O", 0.2625, 0.0221, 0.7369], ["Zr", 0.9979, 0.4909, 0.8757], ["Zr", 0.2845, 0.2911, 0.926], ["N", 0.991, 0.9882, 0.6722], ["Zr", 0.701, 0.1746, 0.7006], ["O", 0.3743, 0.8967, 0.7908], ["O", 0.4733, 0.8023, 0.8432], ["O", 0.6126, 0.1522, 0.8387], ["O", 0.9565, 0.328, 0.8424]]}, "structure_after_r2scan": {"lattice_angstrom": [[9.567, 5.524, 0.0], [-9.567, 5.524, 0.0], [0.0, 0.0, 44.613]], "sites_fractional": [["Ga", 0.0016, 0.5016, 0.6306], ["Ga", 0.1716, 0.8301, 0.6288], ["Ga", 0.0005, 0.9978, 0.6288], ["Ga", 0.1675, 0.3331, 0.6288], ["Ga", 0.332, 0.6627, 0.6317], ["Ga", 0.3327, 0.1627, 0.6281], ["Ga", 0.4983, 0.4967, 0.6286], ["Ga", 0.6658, 0.8322, 0.6285], ["Ga", 0.5047, 0.0001, 0.6308], ["Ga", 0.6708, 0.3326, 0.6304], ["Ga", 0.8305, 0.6616, 0.6251], ["Ga", 0.834, 0.1667, 0.6267], ["N", 0.1696, 0.6648, 0.6147], ["N", 0.3377, 0.9984, 0.615], ["N", 0.1667, 0.164, 0.6143], ["N", 0.3341, 0.5001, 0.6145], ["N", 0.4986, 0.8311, 0.6157], ["N", 0.5014, 0.3306, 0.615], ["N", 0.6631, 0.6651, 0.6139], ["N", 0.8336, 0.9974, 0.6143], ["N", 0.6664, 0.1653, 0.6144], ["N", 0.834, 0.497, 0.6137], ["N", 0.0027, 0.8311, 0.6149], ["N", 0.0008, 0.3352, 0.6144], ["Ga", 0.1672, 0.6659, 0.5712], ["Ga", 0.3345, 0.9998, 0.571], ["Ga", 0.1668, 0.1667, 0.5707], ["Ga", 0.3334, 0.5007, 0.571], ["Ga", 0.4989, 0.8328, 0.5715], ["Ga", 0.5007, 0.3331, 0.5711], ["Ga", 0.6652, 0.6664, 0.5703], ["Ga", 0.8333, 0.9995, 0.5705], ["Ga", 0.6658, 0.1665, 0.5709], ["Ga", 0.8336, 0.4985, 0.5705], ["Ga", 0.0012, 0.8336, 0.5707], ["Ga", 0.0005, 0.3345, 0.5709], ["N", 0.0, 0.5, 0.5563], ["N", 0.1667, 0.8333, 0.5563], ["N", 0.0, 0.0, 0.5563], ["N", 0.1667, 0.3333, 0.5563], ["N", 0.3333, 0.6667, 0.5563], ["N", 0.3333, 0.1667, 0.5563], ["N", 0.5, 0.5, 0.5563], ["N", 0.6667, 0.8333, 0.5563], ["N", 0.5, 0.0, 0.5563], ["N", 0.6667, 0.3333, 0.5563], ["N", 0.8333, 0.6667, 0.5563], ["N", 0.8333, 0.1667, 0.5563], ["Ga", 0.0, 0.5, 0.5125], ["Ga", 0.1667, 0.8333, 0.5125], ["Ga", 0.0, 0.0, 0.5125], ["Ga", 0.1667, 0.3333, 0.5125], ["Ga", 0.3333, 0.6667, 0.5125], ["Ga", 0.3333, 0.1667, 0.5125], ["Ga", 0.5, 0.5, 0.5125], ["Ga", 0.6667, 0.8333, 0.5125], ["Ga", 0.5, 0.0, 0.5125], ["Ga", 0.6667, 0.3333, 0.5125], ["Ga", 0.8333, 0.6667, 0.5125], ["Ga", 0.8333, 0.1667, 0.5125], ["N", 0.1667, 0.6667, 0.4981], ["N", 0.3333, 1.0, 0.4981], ["N", 0.1667, 0.1667, 0.4981], ["N", 0.3333, 0.5, 0.4981], ["N", 0.5, 0.8333, 0.4981], ["N", 0.5, 0.3333, 0.4981], ["N", 0.6667, 0.6667, 0.4981], ["N", 0.8333, 1.0, 0.4981], ["N", 0.6667, 0.1667, 0.4981], ["N", 0.8333, 0.5, 0.4981], ["N", 0.0, 0.8333, 0.4981], ["N", 1.0, 0.3333, 0.4981], ["Ga", 0.1667, 0.6667, 0.4543], ["Ga", 0.3333, 1.0, 0.4543], ["Ga", 0.1667, 0.1667, 0.4543], ["Ga", 0.3333, 0.5, 0.4543], ["Ga", 0.5, 0.8333, 0.4543], ["Ga", 0.5, 0.3333, 0.4543], ["Ga", 0.6667, 0.6667, 0.4543], ["Ga", 0.8333, 1.0, 0.4543], ["Ga", 0.6667, 0.1667, 0.4543], ["Ga", 0.8333, 0.5, 0.4543], ["Ga", 0.0, 0.8333, 0.4543], ["Ga", 1.0, 0.3333, 0.4543], ["N", 0.0, 0.5, 0.4399], ["N", 0.1667, 0.8333, 0.4399], ["N", 0.0, 0.0, 0.4399], ["N", 0.1667, 0.3333, 0.4399], ["N", 0.3333, 0.6667, 0.4399], ["N", 0.3333, 0.1667, 0.4399], ["N", 0.5, 0.5, 0.4399], ["N", 0.6667, 0.8333, 0.4399], ["N", 0.5, 0.0, 0.4399], ["N", 0.6667, 0.3333, 0.4399], ["N", 0.8333, 0.6667, 0.4399], ["N", 0.8333, 0.1667, 0.4399], ["Ga", 0.0, 0.5, 0.396], ["Ga", 0.1667, 0.8333, 0.396], ["Ga", 0.0, 0.0, 0.396], ["Ga", 0.1667, 0.3333, 0.396], ["Ga", 0.3333, 0.6667, 0.396], ["Ga", 0.3333, 0.1667, 0.396], ["Ga", 0.5, 0.5, 0.396], ["Ga", 0.6667, 0.8333, 0.396], ["Ga", 0.5, 0.0, 0.396], ["Ga", 0.6667, 0.3333, 0.396], ["Ga", 0.8333, 0.6667, 0.396], ["Ga", 0.8333, 0.1667, 0.396], ["N", 0.1667, 0.6667, 0.3817], ["N", 0.3333, 1.0, 0.3817], ["N", 0.1667, 0.1667, 0.3817], ["N", 0.3333, 0.5, 0.3817], ["N", 0.5, 0.8333, 0.3817], ["N", 0.5, 0.3333, 0.3817], ["N", 0.6667, 0.6667, 0.3817], ["N", 0.8333, 1.0, 0.3817], ["N", 0.6667, 0.1667, 0.3817], ["N", 0.8333, 0.5, 0.3817], ["N", 0.0, 0.8333, 0.3817], ["N", 1.0, 0.3333, 0.3817], ["H", 0.3333, 1.0, 0.3588], ["H", 0.1667, 0.1667, 0.3588], ["H", 0.3333, 0.5, 0.3588], ["H", 0.5, 0.8333, 0.3588], ["H", 0.6667, 0.6667, 0.3588], ["H", 0.6667, 0.1667, 0.3588], ["H", 0.8333, 0.5, 0.3588], ["H", 0.0, 0.8333, 0.3588], ["H", 1.0, 0.3333, 0.3588], ["Ga", 0.996, 0.5013, 0.0015], ["Ga", 0.1663, 0.8351, 0.9997], ["Ga", 0.9971, 0.9999, 0.0024], ["Ga", 0.164, 0.3336, 0.0003], ["Ga", 0.3337, 0.6704, 0.0014], ["Ga", 0.3304, 0.1672, 0.9989], ["Ga", 0.4984, 0.5005, 0.997], ["Ga", 0.6661, 0.8359, 0.0008], ["Ga", 0.5013, 0.0067, 0.0007], ["Ga", 0.6665, 0.3336, 0.9973], ["Ga", 0.8314, 0.6695, 0.9984], ["Ga", 0.8339, 0.1703, 0.0027], ["N", 0.1661, 0.6691, 0.0146], ["N", 0.3322, 0.0025, 0.0139], ["N", 0.1659, 0.1677, 0.0146], ["N", 0.3329, 0.5012, 0.0131], ["N", 0.5, 0.8383, 0.0146], ["N", 0.4983, 0.3342, 0.0124], ["N", 0.6632, 0.6665, 0.0136], ["N", 0.8312, 0.9997, 0.0157], ["N", 0.6658, 0.1699, 0.0153], ["N", 0.8294, 0.5023, 0.0143], ["N", 0.9994, 0.8335, 0.0144], ["N", 0.0029, 0.339, 0.0155], ["Ga", 0.1664, 0.6671, 0.0583], ["Ga", 0.3331, 0.0004, 0.0579], ["Ga", 0.1672, 0.167, 0.0583], ["Ga", 0.3339, 0.4999, 0.0576], ["Ga", 0.5005, 0.8345, 0.0583], ["Ga", 0.5004, 0.3338, 0.0569], ["Ga", 0.6662, 0.6659, 0.0575], ["Ga", 0.8327, 0.9995, 0.0589], ["Ga", 0.6662, 0.1676, 0.0584], ["Ga", 0.832, 0.5, 0.0577], ["Ga", 0.9996, 0.8324, 0.0581], ["Ga", 0.001, 0.3346, 0.0588], ["N", 0.0, 0.5, 0.0726], ["N", 0.1667, 0.8333, 0.0726], ["N", 0.0, 0.0, 0.0726], ["N", 0.1667, 0.3333, 0.0726], ["N", 0.3333, 0.6667, 0.0726], ["N", 0.3333, 0.1667, 0.0726], ["N", 0.5, 0.5, 0.0726], ["N", 0.6667, 0.8333, 0.0726], ["N", 0.5, 0.0, 0.0726], ["N", 0.6667, 0.3333, 0.0726], ["N", 0.8333, 0.6667, 0.0726], ["N", 0.8333, 0.1667, 0.0726], ["Ga", 0.0, 0.5, 0.1164], ["Ga", 0.1667, 0.8333, 0.1164], ["Ga", 0.0, 0.0, 0.1164], ["Ga", 0.1667, 0.3333, 0.1164], ["Ga", 0.3333, 0.6667, 0.1164], ["Ga", 0.3333, 0.1667, 0.1164], ["Ga", 0.5, 0.5, 0.1164], ["Ga", 0.6667, 0.8333, 0.1164], ["Ga", 0.5, 0.0, 0.1164], ["Ga", 0.6667, 0.3333, 0.1164], ["Ga", 0.8333, 0.6667, 0.1164], ["Ga", 0.8333, 0.1667, 0.1164], ["N", 0.1667, 0.6667, 0.1308], ["N", 0.3333, 1.0, 0.1308], ["N", 0.1667, 0.1667, 0.1308], ["N", 0.3333, 0.5, 0.1308], ["N", 0.5, 0.8333, 0.1308], ["N", 0.5, 0.3333, 0.1308], ["N", 0.6667, 0.6667, 0.1308], ["N", 0.8333, 1.0, 0.1308], ["N", 0.6667, 0.1667, 0.1308], ["N", 0.8333, 0.5, 0.1308], ["N", 0.0, 0.8333, 0.1308], ["N", 1.0, 0.3333, 0.1308], ["Ga", 0.1667, 0.6667, 0.1746], ["Ga", 0.3333, 1.0, 0.1746], ["Ga", 0.1667, 0.1667, 0.1746], ["Ga", 0.3333, 0.5, 0.1746], ["Ga", 0.5, 0.8333, 0.1746], ["Ga", 0.5, 0.3333, 0.1746], ["Ga", 0.6667, 0.6667, 0.1746], ["Ga", 0.8333, 1.0, 0.1746], ["Ga", 0.6667, 0.1667, 0.1746], ["Ga", 0.8333, 0.5, 0.1746], ["Ga", 0.0, 0.8333, 0.1746], ["Ga", 1.0, 0.3333, 0.1746], ["N", 0.0, 0.5, 0.189], ["N", 0.1667, 0.8333, 0.189], ["N", 0.0, 0.0, 0.189], ["N", 0.1667, 0.3333, 0.189], ["N", 0.3333, 0.6667, 0.189], ["N", 0.3333, 0.1667, 0.189], ["N", 0.5, 0.5, 0.189], ["N", 0.6667, 0.8333, 0.189], ["N", 0.5, 0.0, 0.189], ["N", 0.6667, 0.3333, 0.189], ["N", 0.8333, 0.6667, 0.189], ["N", 0.8333, 0.1667, 0.189], ["Ga", 0.0, 0.5, 0.2329], ["Ga", 0.1667, 0.8333, 0.2329], ["Ga", 0.0, 0.0, 0.2329], ["Ga", 0.1667, 0.3333, 0.2329], ["Ga", 0.3333, 0.6667, 0.2329], ["Ga", 0.3333, 0.1667, 0.2329], ["Ga", 0.5, 0.5, 0.2329], ["Ga", 0.6667, 0.8333, 0.2329], ["Ga", 0.5, 0.0, 0.2329], ["Ga", 0.6667, 0.3333, 0.2329], ["Ga", 0.8333, 0.6667, 0.2329], ["Ga", 0.8333, 0.1667, 0.2329], ["N", 0.1667, 0.6667, 0.2472], ["N", 0.3333, 1.0, 0.2472], ["N", 0.1667, 0.1667, 0.2472], ["N", 0.3333, 0.5, 0.2472], ["N", 0.5, 0.8333, 0.2472], ["N", 0.5, 0.3333, 0.2472], ["N", 0.6667, 0.6667, 0.2472], ["N", 0.8333, 1.0, 0.2472], ["N", 0.6667, 0.1667, 0.2472], ["N", 0.8333, 0.5, 0.2472], ["N", 0.0, 0.8333, 0.2472], ["N", 1.0, 0.3333, 0.2472], ["H", 0.3333, 1.0, 0.2701], ["H", 0.1667, 0.1667, 0.2701], ["H", 0.3333, 0.5, 0.2701], ["H", 0.5, 0.8333, 0.2701], ["H", 0.6667, 0.6667, 0.2701], ["H", 0.6667, 0.1667, 0.2701], ["H", 0.8333, 0.5, 0.2701], ["H", 0.0, 0.8333, 0.2701], ["H", 1.0, 0.3333, 0.2701], ["O", 0.0646, 0.77, 0.7946], ["Zr", 0.0061, 0.176, 0.6916], ["Zr", 0.1291, 0.3371, 0.8172], ["Zr", 0.3519, 0.612, 0.8759], ["Zr", 0.5038, 0.8236, 0.6971], ["O", 0.0121, 0.5932, 0.7374], ["O", 0.2633, 0.3274, 0.7886], ["O", 0.9961, 0.5236, 0.9603], ["O", 0.2441, 0.0798, 0.7987], ["O", 0.6607, 0.5085, 0.7215], ["O", 0.4732, 0.4656, 0.6699], ["Zr", 0.9551, 0.7645, 0.7565], ["O", 0.3369, 0.6961, 0.9599], ["N", 0.3099, 0.5255, 0.8301], ["Zr", 0.2439, 0.19, 0.7548], ["Ti", 0.1951, 0.8334, 0.8741], ["Zr", 0.9241, 0.0391, 0.8775], ["N", 0.7235, 0.9953, 0.7925], ["O", 0.8377, 0.1632, 0.6683], ["Zr", 0.8253, 0.6959, 0.8672], ["O", 0.7343, 0.0144, 0.853], ["O", 0.1551, 0.3048, 0.9586], ["O", 0.9766, 0.2311, 0.7834], ["O", 0.1853, 0.9599, 0.9054], ["N", 0.363, 0.974, 0.8553], ["Zr", 0.8292, 0.8073, 0.6915], ["N", 0.0046, 0.5371, 0.6721], ["O", 0.4625, 0.3117, 0.8335], ["N", 0.6842, 0.3296, 0.9554], ["O", 0.3398, 0.8204, 0.7236], ["N", 0.8297, 0.6848, 0.9556], ["Zr", 0.9297, 0.5554, 0.8045], ["N", 0.8837, 0.1891, 0.7268], ["Zr", 0.4222, 0.1189, 0.8195], ["O", 0.8342, 0.3626, 0.9035], ["N", 0.3506, 0.3264, 0.7229], ["O", 0.7928, 0.6446, 0.6662], ["O", 0.5266, 0.4408, 0.771], ["O", 0.6674, 0.8278, 0.6713], ["O", 0.0682, 0.0979, 0.7294], ["Zr", 0.8201, 0.5091, 0.9334], ["O", 0.3765, 0.4409, 0.8907], ["Zr", 0.1615, 0.9708, 0.6956], ["Zr", 0.793, 0.1844, 0.8151], ["Zr", 0.9807, 0.3882, 0.7504], ["N", 0.8142, 0.3512, 0.787], ["N", 0.0086, 0.6653, 0.9046], ["O", 0.1676, 0.8401, 0.9578], ["Zr", 0.2763, 0.7002, 0.8127], ["N", 0.8518, 0.1784, 0.9618], ["N", 0.8603, 0.8479, 0.9003], ["Zr", 0.3693, 0.0515, 0.9257], ["Zr", 0.6447, 0.6683, 0.9306], ["O", 0.8671, 0.5448, 0.8468], ["O", 0.0612, 0.1353, 0.8373], ["Zr", 0.8518, 0.031, 0.7576], ["N", 0.7996, 0.5902, 0.7752], ["N", 0.6812, 0.3344, 0.6731], ["O", 0.1081, 0.5241, 0.792], ["O", 0.9647, 0.9427, 0.7784], ["Zr", 0.1596, 0.651, 0.9341], ["Zr", 0.4364, 0.9944, 0.7502], ["Ti", 0.9825, 0.1485, 0.9407], ["Zr", 0.4882, 0.3107, 0.6933], ["N", 0.6118, 0.6009, 0.8456], ["N", 0.1031, 0.1638, 0.9065], ["O", 0.4918, 0.5042, 0.9549], ["O", 0.5027, 0.6513, 0.7238], ["O", 0.7782, 0.8101, 0.7371], ["N", 0.1645, 0.3317, 0.6706], ["O", 0.5066, 0.0221, 0.9581], ["Zr", 0.1606, 0.6615, 0.7014], ["O", 0.6094, 0.9901, 0.7299], ["N", 0.3342, 0.6614, 0.6752], ["N", 0.1743, 0.6733, 0.8508], ["N", 0.695, 0.5445, 0.9011], ["O", 0.0527, 0.8448, 0.8541], ["O", 0.5707, 0.6836, 0.7873], ["Zr", 0.6616, 0.8309, 0.8232], ["O", 0.2009, 0.8435, 0.6705], ["O", 0.4276, 0.2345, 0.9032], ["O", 0.8012, 0.3637, 0.7269], ["O", 0.8454, 0.1091, 0.9082], ["Zr", 0.4972, 0.8444, 0.9339], ["N", 0.5263, 0.7303, 0.9035], ["Zr", 0.7272, 0.1944, 0.9318], ["O", 0.3182, 0.1579, 0.9565], ["Zr", 0.3176, 0.4725, 0.6983], ["O", 0.8489, 0.864, 0.838], ["O", 0.3293, 0.1445, 0.6704], ["O", 0.3191, 0.8249, 0.9091], ["Zr", 0.5297, 0.4132, 0.875], ["O", 0.5394, 0.1928, 0.7237], ["Zr", 0.6665, 0.3694, 0.7601], ["Zr", 0.8406, 0.5211, 0.6949], ["O", 0.9881, 0.9988, 0.9603], ["N", 0.9908, 0.7821, 0.7099], ["O", 0.5606, 0.0409, 0.9035], ["Zr", 0.0027, 0.8541, 0.9317], ["O", 0.6441, 0.8265, 0.9591], ["N", 0.1685, 0.5216, 0.9012], ["O", 0.541, 0.0007, 0.6724], ["O", 0.522, 0.176, 0.7798], ["Ti", 0.5422, 0.9911, 0.8626], ["Zr", 0.0577, 0.9577, 0.8179], ["Zr", 0.4694, 0.4921, 0.811], ["O", 0.1636, 0.4796, 0.7246], ["Ti", 0.6117, 0.6168, 0.7491], ["O", 0.2646, 0.0196, 0.7372], ["Zr", 0.9994, 0.4923, 0.8759], ["Zr", 0.2867, 0.2969, 0.926], ["N", 0.9935, 0.9889, 0.6724], ["Zr", 0.7041, 0.1731, 0.7006], ["O", 0.378, 0.8953, 0.7904], ["O", 0.4765, 0.8052, 0.8432], ["O", 0.6145, 0.1511, 0.8376], ["O", 0.9607, 0.3312, 0.8423]]}, "definitions": "The barrier for holes is the channel's valence edge less the insulator's, and that for electrons is the insulator's conduction edge less the channel's. By our own rule, the glass's valence edge passes over one filled level for every 20 anions, which in oxides usually puts it 0.2 to 0.7 eV under the highest, and with nitrogen can put it further. Its conduction edge passes over up to as many empty levels that are spread over fewer than ten atoms.", "run_times": ["r²SCAN and HSE06 on the channel's crystal (4 atoms): 11 s on 16 vCPUs (Intel Xeon).", "melt, quench and vibrations of the glass with PET-MAD, 6 runs (104 atoms): 777 to 2,066 s each on 4 vCPUs (AMD EPYC, Intel Xeon).", "r²SCAN relaxation of the glass in the DFT code, 6 runs (104 atoms): 247 to 752 s each on 16 vCPUs (AMD EPYC, Intel Xeon).", "levels of the glass in the DFT code, once with HSE06 and twice with dielectric-dependent PBE0, 6 runs (104 atoms): 214 to 901 s each on 16 vCPUs (AMD EPYC, Intel Xeon).", "melt and quench of the insulator on the channel with PET-MAD, 10 runs (285 atoms): 660 to 2,384 s each on 16 vCPUs (AMD EPYC, Intel Xeon).", "r²SCAN relaxation of the stack in the DFT code, 10 runs (375 atoms): 342 to 733 s each on 16 vCPUs (AMD EPYC, Intel Xeon)."]}